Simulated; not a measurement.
{"formula": "Ca7Sb3N2", "space_group": "Cmmm", "property": "orbital make-up of the electronic states", "method": {"name": "r²SCAN, with Löwdin's projections of the states", "program": "our DFT code", "known_error": "In our tests on 61 crystals, our DFT code and VASP agreed within 0.05 eV on a centre and 1 point on a share nine times in ten, but another choice of orbitals often changes a share by 10 to 60% of itself, and typically moves a centre by 0.1 eV, or by 0.3 for an early metal's d and 0.7 for a metal's p."}, "notes": ["Our DFT code projects the states on free atoms' orbitals, made orthogonal by Löwdin's method, and our own script averages over energy, so counts and shares are approximate.", "A shell's centre is the mean energy of the middle 80% of its filled states, over all its element's atoms, and its marks are the means around their 10% and 90% points. Its count includes its share of the bonds, so a formally empty shell has one too.", "What a shell has below the lowest energy that is counted, as in the 2s bands of N, O and F, is left out, so its count can be short.", "Energies are from the Fermi level, and states are counted down to −12 eV, or −17 for Sb 5s. A shell may have gaps between its marks, so its centre is a mean and needn't be a level. Weight in a distant band can pull a mark far out, and the centre too.", "Densities of states are of both spins, and are converged to about 5%, except beside narrow peaks and in dips. Those at the Fermi level are averaged over about 0.1 eV, so beside a steep edge they take in its tail.", "The rest of the states lies in shells that aren't named, such as most elements' outer s, or in no orbital, as between the atoms. Most metals' empty p shells aren't projected on, so their neighbours' counts and shares take in part of that weight.", "The empty d shell of Ca is projected on for the shares, and not for the counts.", "The d shell of Ca is wide enough to take in part of the neighbours' states, so its weight at the Fermi level can be too high.", "These states are calculated without spin–orbit coupling, which would split Sb 5p."], "caution": "The crystal's structure or ground state is in some doubt; see the notes after the results.", "structure": {"cell": {"a": 4.867, "b": 25.056, "c": 4.759}, "sites": [["Ca", "2a", 0, 0, 0], ["Ca", "4i", 0, 0.1935, 0], ["Ca", "4i", 0, 0.4026, 0], ["Ca", "4j", 0, 0.0967, 0.5], ["Sb", "2c", 0.5, 0, 0.5], ["Sb", "4j", 0, 0.3124, 0.5], ["N", "4i", 0, 0.0976, 0]], "relaxed_in": "r²SCAN", "starting_structure": "a calculated one from the Alexandria database"}, "values": {"filled_shells": {"Sb 5s": {"electrons_per_atom": 1.8, "centre_eV": -8.49, "lower_mark_eV": -8.9, "upper_mark_eV": -7.4}, "Sb 5p": {"electrons_per_atom": 4.7, "centre_eV": -1.6, "lower_mark_eV": -2.8, "upper_mark_eV": -0.4}, "N 2p": {"electrons_per_atom": 4.9, "centre_eV": -1.46, "lower_mark_eV": -2.6, "upper_mark_eV": -0.7}}, "states_at_the_fermi_level_per_eV_per_atom": 0.35, "mean_states_per_eV_per_atom_in_ranges_from_the_fermi_level": {"−1.5 to 0 eV": 0.85, "−0.3 to 0 eV": 0.38, "0 to 0.3 eV": 0.24, "0 to 1.5 eV": 0.061}, "shares_at_the_fermi_level_percent": {"Sb 5p": 62, "Ca 3d": 21, "N 2p": 10, "Sb 5s": 3, "the rest": 4}, "states_at_the_fermi_level_per_eV_per_atom_of_its_element": {"Ca 3d": 0.13, "Sb 5s": 0.039, "Sb 5p": 0.86, "N 2p": 0.2}}, "ground_state": {"method": "r²SCAN", "program": "our DFT code", "energy_above_hull_meV_per_atom": 76, "magnetic_order": "none"}, "notes_on_the_results": {"notes": ["Within 1.5 eV of the Fermi level the density of states, per eV and atom and averaged over about 0.1 eV, is highest (1.81) at −1.35 eV. It stays above half of that from −1.68 to −0.98 eV, which reaches beyond those 1.5 eV. Unaveraged, it is under 0.002, as in a gap or a very light band, from about +0.58 to +1.13 eV.", "The remaining notes are on the crystal's structure and ground state.", "Another structure of this formula, one from Alexandria in space group I4/mmm, lies 47 meV per atom below the crystal."]}, "run_times": {"this_property": ["Our DFT code, r²SCAN single point with density of states, 2 runs (12 atoms, 8×8×8 k-mesh, 14×14×14 k-mesh for the density of states): 1.7 min each on 16 vCPUs (Intel Xeon).", "Of these, the runs added for the analysis of the shells (methods run: r²SCAN) used 28 vCPU-minutes.", "Of these, the runs added for the analysis of the Fermi level (methods run: r²SCAN) used 28 vCPU-minutes.", "A calculation may also rest on runs that weren't added for it."]}}